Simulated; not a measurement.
{"formula": "Y6RuSb2", "space_group": "P-62m", "property": "magnetic moments under pressure", "method": {"name": "r²SCAN+rVV10, from cells of slightly less and more volume with the shape and atoms relaxed, at 0 K", "program": "dft", "known_error": "In our tests of r²SCAN on three strongly magnetic metals, the net moment's fall with pressure was within 12% of the measured one in two of them, but three times too small in YFe₂, and in 29 crystals whose d ln m/d ln V was 1 or more, another meta-GGA found no magnetic order in half, and typically differed by a factor of two in the rest."}, "notes": ["The values leave out spin–orbit coupling.", "The remaining notes are on the crystal's structure and ground state.", "r²SCAN+rVV10 can give a metal moments that are too large, or that the real one lacks, and can choose the wrong order."], "caution": "The crystal's structure or ground state is in some doubt; see the notes after the results.", "values": {"log_moment_slope_with_log_volume": 0.31, "hydrostatic_bulk_modulus_GPa": 68.0}, "structure": {"cell": {"a": 8.208, "c": 4.171}, "sites": [["Y", "3f", 0.4009, 0, 0], ["Y", "3g", 0.7633, 0, 0.5], ["Ru", "1a", 0, 0, 0], ["Sb", "2d", "1/3", "2/3", 0.5]], "relaxed_in": "r²SCAN+rVV10", "starting_structure": "a calculated one from the Open Quantum Materials Database"}, "ground_state": {"method": "r²SCAN+rVV10", "program": "dft", "energy_above_hull_meV_per_atom": 8, "magnetic_order": "ferrimagnetic"}, "notes_on_the_results": {"notes": ["With 2% less and more volume (steps of 0.02 in ln V), and the shape and atoms relaxed, in the same magnetic order, the pressure changes by +1.41 and −1.31 GPa, which is a bulk modulus of 68.0 GPa. Each 1% of volume changes a by 0.31% and c by 0.39%.", "The integral of the spin density's size, which is 0.27 μB per atom, changes by −0.59% when squeezed and by +0.65% when stretched, so d ln m/d ln V is 0.31. The net moment changes by +0.028 and −0.025 μB per formula unit.", "The remaining notes are on the crystal's structure and ground state.", "In its magnetic order, a distortion strains the crystal by up to 0.2% and shifts atoms by up to 0.02 Å, which is averaged out in the structure that is given."]}, "run_times": {"this_property": ["r²SCAN+rVV10 relaxation in a fixed cell, 6 runs (9 atoms, 360 k-points, spin-polarised): from 64 s (2 steps) to 2.0 min (4 steps) on 16 vCPUs (AMD EPYC), summing to 8.9 min."]}}